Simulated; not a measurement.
{"formula": "B3AsO6", "space_group": "C2", "property": "band gap under pressure", "method": {"name": "r²SCAN, from cells of slightly less and more volume with the shape and atoms relaxed, at 0 K", "program": "dft", "known_error": "In our tests of r²SCAN on nine mostly stiff crystals without moments, the gap's dE/d ln V was on average 1.0 eV from the measured one and its dE/dP 7 meV per GPa, though a soft crystal's error per GPa can be many times that."}, "notes": ["The remaining notes are on the crystal's structure and ground state.", "The gap in r²SCAN is typically 20 to 30% too narrow, by our tests."], "caution": "Some of these results are doubtful; see the notes after them.", "structure": {"cell": {"a": 6.969, "b": 5.096, "c": 6.286, "beta": 105.82}, "sites": [["B", "2a", 0, 0, 0], ["B", "4c", 0.2457, 0.8395, 0.797], ["As", "2b", 0, 0.2132, 0.5], ["O", "4c", 0.0913, 0.1767, 0.1933], ["O", "4c", 0.1522, 0.8361, 0.9561], ["O", "4c", 0.1929, 0.9848, 0.6058]], "relaxed_in": "r²SCAN", "starting_structure": "a calculated one from the Alexandria database"}, "values": {"gap_slope_with_pressure_meV_per_GPa": null, "gap_slope_with_log_volume_eV": null, "least_direct_gap_slope_with_log_volume_eV": null, "hydrostatic_bulk_modulus_GPa": 40.8}, "ground_state": {"method": "r²SCAN", "program": "dft", "energy_above_hull_meV_per_atom": 8, "band_gap_eV": 5.14, "magnetic_order": "none"}, "notes_on_the_results": {"notes": ["With 2% less and more volume (steps of 0.02 in ln V), and the shape and atoms relaxed, the pressure changes by +0.82 and −0.81 GPa, which is a bulk modulus of 40.8 GPa. Each 1% of volume changes a by −0.30%, b by 1.09% and c by 0.23%, and the angles too.", "The r²SCAN gap changes by −1 meV when squeezed and by −13 meV when stretched. Those make no single slope. The squeezed side alone gives a dE/d ln V of 0.04 eV and the stretched side −0.63, and neither counts as a result.", "The least direct gap changes by +17 meV when squeezed and by −30 meV when stretched. Those make no single slope. The squeezed side alone gives a dE/d ln V of −0.83 eV and the stretched side −1.50, and neither counts as a result."]}, "run_times": {"this_property": ["r²SCAN relaxation in a fixed cell, 9 runs (10 atoms, 405 k-points): from 11 s (2 steps) to 30 s (6 steps) on 16 vCPUs (AMD EPYC), summing to 2.9 min.", "r²SCAN single point with band energies, 3 runs (10 atoms, 96 k-points): from 13 s (bands at 79 k-points) to 14 s (bands at 77 k-points) on 4 vCPUs (AMD EPYC), summing to 41 s.", "Together these used 48 vCPU-minutes."]}}